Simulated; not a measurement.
{"formula": "SrRu4Sb12", "space_group": "Im-3", "property": "surface energy and work function", "of": {"face": "(1 1 0)", "terminations": ["half a plane of Sb, with Ru2Sb2 at 1.04 Å beneath it as cut", "half a plane of Sb, with Sb at 1.05 Å beneath it as cut"]}, "method": {"name": "r²SCAN on a slab", "program": "dft", "known_error": "In our r²SCAN tests, work functions were 0.2 eV too low on average and up to 0.7 (37 faces of 16 crystals), and five elements' mean surface energies within 21% of measurement; compounds' are untested."}, "notes": ["The surface stress is rough: in our test on one face of a metal, it went from 0.8 to 1.9 N/m with the mesh and the thickness.", "The cut leaves half of one plane on each side, and a face that ends in a whole plane can have very different values.", "The slab's two sides differ, so its energy and stress are their means, and any pair of numbers is in the order of the terminations.", "The slab is bare and stoichiometric. A learned potential (PET-OMat) chose its cut and starting positions, from which r²SCAN relaxed it, with its middle held. A reconstruction may have been missed, and no other thickness was tried.", "The values leave out spin–orbit coupling."], "structure": {"cell": {"a": 9.355}, "sites": [["Sr", "2a", 0, 0, 0], ["Ru", "8c", 0.25, 0.25, 0.25], ["Sb", "24g", 0, 0.1586, 0.3433]], "relaxed_in": "r²SCAN", "starting_structure": "a calculated one from the Materials Project", "slab": {"atoms": 68, "thickness_A": 13.2, "surface_cell": {"a": 8.1, "b": 15.51, "gamma": 100.0}}}, "values": {"mean_surface_energy_J_per_m2": 1.03, "work_function_eV": [4.65, 4.6], "mean_tensile_surface_stress_averaged_over_directions_N_per_m": 0.3, "outer_atoms_move_out_from_slab_middle_A": [{"Sb": -0.05}, {"Sb": -0.18}]}, "ground_state": {"method": "r²SCAN", "program": "dft", "energy_above_hull_meV_per_atom": 0, "magnetic_order": "none"}, "notes_on_the_results": {"notes": ["The cut breaks 6.5 Ru–Sb (2.64 Å), 4.8 Sb–Sb (2.93 to 2.97 Å) and 3.2 Sr–Sb (3.54 Å) bonds per nm², for the two new faces together.", "Another cut of this face gives 0.98 J/m², as the mean of its two sides."]}, "run_times": {"this_property": ["The learned potential PET-OMat, first guess at the structure, which DFT may not use (17 atoms): 7 s on 4 vCPUs (Intel Xeon).", "The learned potential PET-OMat, screening and relaxations of candidate slabs, 3 runs (at most 112 atoms): from 2.1 min (1 face) to 4.6 min (8 faces) on 16 vCPUs (AMD EPYC), summing to 8.9 min.", "r²SCAN relaxation in a fixed cell, 5 runs (cell with vacuum): from 72 s (34 atoms, 25 k-points, 6 steps) to 5.0 min (68 atoms, 15 k-points, 6 steps) on 16 vCPUs (AMD EPYC), summing to 14 min.", "r²SCAN single point, 9 runs: from 56 s (17 atoms, 490 k-points) to 4.5 min (68 atoms, 28 k-points, cell with vacuum) on 16 vCPUs (AMD EPYC), summing to 20 min.", "Together these used 12 vCPU-hours.", "These runs were for 5 cuts of its faces together."]}}